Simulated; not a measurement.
{"material": "amorphous Lu₀.₇Ba₀.₃O₁.₃₅ on 4H-SiC", "family": "amorphous insulators on GaN and silicon carbide", "design": {"channel": "4H-SiC", "host": "Lu", "guest": "Ba", "share": 0.3, "nitrogen": 0}, "what": "one periodic stack of amorphous Lu₀.₇Ba₀.₃O₁.₃₅ and 4H-SiC(0001), with two interfaces", "formula": "Ba12Lu28C120H24O66Si120", "method": "Quenched from the melt with the learned potential PET-MAD, and partly relaxed in r²SCAN with the channel's inner planes held. The barriers use this stack's line-up, HSE06 edges for the channel, and dielectric-dependent PBE0 edges for the vibrating glass. The channel is two mirrored halves, whose backs are capped with hydrogen and face each other across a gap.", "check_against_measurements": {"summary": "Barriers for holes were compared with 18 photoemission values from three groups, mostly of simple oxides on GaN. A change of insulator within one group's values was 0.63 eV off, against 1.03 eV for predicting no change, but among the metal oxides alone it was hardly better than predicting no change. Barriers for electrons failed the same check (1.6 eV off, no better than no change), and oxynitrides, the interface's own dipole and the other properties are unchecked.", "properties": {"barrier for holes": {"bar": "missed, with an error in a change of 0.63 eV, where 0.5 was allowed and predicting no change gives 1.03", "least_change_taken_as_resolved": "0.65 eV"}}, "failed": {"barrier for electrons": "an error in a change of 1.63 eV, against a bar of 0.50 and 1.60 for predicting no change"}}, "known_limit": "Against 12 measured cases on GaN and SiC, ten of this method's conduction edges were within about 0.8 eV, as often high as low. MgO's was about 3 eV too low, and that of an oxide of Al and Ti 1.5 eV too high. So a change in the barrier for electrons between insulators was no better than predicting none.", "caveats": ["By our own rule, a cell is partly crystallised if its cations' strongest Bragg peak is over half a perfect crystal's. Glassy ones have 0.15 to 0.4 of it, and some lie between.", "The hybrid's gaps of these glasses can miss those of real films by about 2 eV either way. Silica's is 9.9 eV against a measured 8.9 (Afanas'ev and Stesmans, 2000), and MgO's barriers on GaN are 2.3 eV for holes and 0.1 for electrons, against a measured 1.2 and 2.8 (Supardan and colleagues, 2019)."], "quench_ps": 13.8, "partly_crystallised": false, "strongest_bragg_peak_of_the_cations": 0.315, "barriers_ev": {"electrons": 0.316, "holes": 1.844}, "r2scan_gap_at_one_k_point_ev": 1.35, "largest_force_left_ev_angstrom": 0.458, "structure_from_learned_potential": {"lattice_angstrom": [[9.228, 5.328, 0.0], [-9.228, 5.328, 0.0], [0.0, 0.0, 47.544]], "sites_fractional": [["Si", 0.0091, 0.5077, 0.5759], ["Si", 0.162, 0.8411, 0.5766], ["Si", 0.9978, 0.0025, 0.5659], ["Si", 0.163, 0.3342, 0.5763], ["Si", 0.3364, 0.6657, 0.5787], ["Si", 0.3311, 0.166, 0.5776], ["Si", 0.4946, 0.4945, 0.5788], ["Si", 0.6733, 0.8337, 0.5782], ["Si", 0.4967, 0.0005, 0.5794], ["Si", 0.6675, 0.3344, 0.5787], ["Si", 0.8297, 0.6643, 0.568], ["Si", 0.835, 0.1746, 0.5778], ["C", 0.1724, 0.6758, 0.5638], ["C", 0.3321, 0.0015, 0.5636], ["C", 0.1666, 0.1677, 0.5623], ["C", 0.3327, 0.4987, 0.5635], ["C", 0.5042, 0.8349, 0.5655], ["C", 0.5005, 0.3329, 0.5644], ["C", 0.662, 0.6631, 0.5634], ["C", 0.8317, 0.0044, 0.563], ["C", 0.6652, 0.1678, 0.5645], ["C", 0.8352, 0.4999, 0.5634], ["C", 0.9945, 0.8327, 0.5608], ["C", 0.9998, 0.3368, 0.5625], ["Si", 0.1692, 0.6686, 0.524], ["Si", 0.3344, 0.0003, 0.524], ["Si", 0.168, 0.1681, 0.5223], ["Si", 0.3331, 0.5, 0.524], ["Si", 0.5003, 0.8336, 0.5248], ["Si", 0.5, 0.3327, 0.5243], ["Si", 0.6641, 0.6654, 0.523], ["Si", 0.8316, 0.0012, 0.5226], ["Si", 0.6656, 0.1668, 0.5245], ["Si", 0.8331, 0.4986, 0.5228], ["Si", 0.9999, 0.8328, 0.5211], ["Si", 0.0001, 0.3343, 0.5234], ["C", 0.1667, 0.5, 0.5103], ["C", 0.3333, 0.8333, 0.5103], ["C", 0.1667, 1.0, 0.5103], ["C", 0.3333, 0.3333, 0.5103], ["C", 0.5, 0.6667, 0.5103], ["C", 0.5, 0.1667, 0.5103], ["C", 0.6667, 0.5, 0.5103], ["C", 0.8333, 0.8333, 0.5103], ["C", 0.6667, 1.0, 0.5103], ["C", 0.8333, 0.3333, 0.5103], ["C", 0.0, 0.6667, 0.5103], ["C", 0.0, 0.1667, 0.5103], ["Si", 0.1667, 0.5, 0.4705], ["Si", 0.3333, 0.8333, 0.4705], ["Si", 0.1667, 1.0, 0.4705], ["Si", 0.3333, 0.3333, 0.4705], ["Si", 0.5, 0.6667, 0.4705], ["Si", 0.5, 0.1667, 0.4705], ["Si", 0.6667, 0.5, 0.4705], ["Si", 0.8333, 0.8333, 0.4705], ["Si", 0.6667, 1.0, 0.4705], ["Si", 0.8333, 0.3333, 0.4705], ["Si", 0.0, 0.6667, 0.4705], ["Si", 0.0, 0.1667, 0.4705], ["C", 0.1667, 0.6667, 0.4572], ["C", 0.3333, 0.0, 0.4572], ["C", 0.1667, 0.1667, 0.4572], ["C", 0.3333, 0.5, 0.4572], ["C", 0.5, 0.8333, 0.4572], ["C", 0.5, 0.3333, 0.4572], ["C", 0.6667, 0.6667, 0.4572], ["C", 0.8333, 0.0, 0.4572], ["C", 0.6667, 0.1667, 0.4572], ["C", 0.8333, 0.5, 0.4572], ["C", 0.0, 0.8333, 0.4572], ["C", 0.0, 0.3333, 0.4572], ["Si", 0.1667, 0.6667, 0.4175], ["Si", 0.3333, 0.0, 0.4175], ["Si", 0.1667, 0.1667, 0.4175], ["Si", 0.3333, 0.5, 0.4175], ["Si", 0.5, 0.8333, 0.4175], ["Si", 0.5, 0.3333, 0.4175], ["Si", 0.6667, 0.6667, 0.4175], ["Si", 0.8333, 0.0, 0.4175], ["Si", 0.6667, 0.1667, 0.4175], ["Si", 0.8333, 0.5, 0.4175], ["Si", 0.0, 0.8333, 0.4175], ["Si", 0.0, 0.3333, 0.4175], ["C", 1.0, 0.5, 0.4044], ["C", 0.1667, 0.8333, 0.4044], ["C", 0.0, 0.0, 0.4044], ["C", 0.1667, 0.3333, 0.4044], ["C", 0.3333, 0.6667, 0.4044], ["C", 0.3333, 0.1667, 0.4044], ["C", 0.5, 0.5, 0.4044], ["C", 0.6667, 0.8333, 0.4044], ["C", 0.5, 1.0, 0.4044], ["C", 0.6667, 0.3333, 0.4044], ["C", 0.8333, 0.6667, 0.4044], ["C", 0.8333, 0.1667, 0.4044], ["Si", 1.0, 0.5, 0.3646], ["Si", 0.1667, 0.8333, 0.3646], ["Si", 0.0, 0.0, 0.3646], ["Si", 0.1667, 0.3333, 0.3646], ["Si", 0.3333, 0.6667, 0.3646], ["Si", 0.3333, 0.1667, 0.3646], ["Si", 0.5, 0.5, 0.3646], ["Si", 0.6667, 0.8333, 0.3646], ["Si", 0.5, 1.0, 0.3646], ["Si", 0.6667, 0.3333, 0.3646], ["Si", 0.8333, 0.6667, 0.3646], ["Si", 0.8333, 0.1667, 0.3646], ["C", 0.1667, 0.6667, 0.3513], ["C", 0.3333, 0.0, 0.3513], ["C", 0.1667, 0.1667, 0.3513], ["C", 0.3333, 0.5, 0.3513], ["C", 0.5, 0.8333, 0.3513], ["C", 0.5, 0.3333, 0.3513], ["C", 0.6667, 0.6667, 0.3513], ["C", 0.8333, 0.0, 0.3513], ["C", 0.6667, 0.1667, 0.3513], ["C", 0.8333, 0.5, 0.3513], ["C", 0.0, 0.8333, 0.3513], ["C", 0.0, 0.3333, 0.3513], ["H", 0.1667, 0.6667, 0.3288], ["H", 0.3333, 0.0, 0.3288], ["H", 0.1667, 0.1667, 0.3288], ["H", 0.3333, 0.5, 0.3288], ["H", 0.5, 0.8333, 0.3288], ["H", 0.5, 0.3333, 0.3288], ["H", 0.6667, 0.6667, 0.3288], ["H", 0.8333, 0.0, 0.3288], ["H", 0.6667, 0.1667, 0.3288], ["H", 0.8333, 0.5, 0.3288], ["H", 0.0, 0.8333, 0.3288], ["H", 0.0, 0.3333, 0.3288], ["Si", 0.9869, 0.4944, 0.0001], ["Si", 0.1633, 0.8279, 0.9989], ["Si", 0.9999, 0.0026, 0.9987], ["Si", 0.1672, 0.3493, 0.9986], ["Si", 0.3389, 0.6735, 0.0032], ["Si", 0.3316, 0.1741, 0.9997], ["Si", 0.5017, 0.5113, 0.0007], ["Si", 0.6705, 0.8391, 0.0018], ["Si", 0.5007, 0.0042, 0.0015], ["Si", 0.6608, 0.3358, 0.9992], ["Si", 0.8314, 0.6668, 0.9992], ["Si", 0.8321, 0.1678, 0.9989], ["C", 0.1629, 0.6635, 0.0128], ["C", 0.3293, 0.0019, 0.0119], ["C", 0.1652, 0.1745, 0.0112], ["C", 0.3343, 0.5051, 0.0144], ["C", 0.5038, 0.8402, 0.0148], ["C", 0.4972, 0.3382, 0.0129], ["C", 0.6692, 0.672, 0.0141], ["C", 0.8363, 0.0049, 0.0134], ["C", 0.6667, 0.1714, 0.0129], ["C", 0.8264, 0.5, 0.0134], ["C", 0.0008, 0.8348, 0.0122], ["C", 0.9963, 0.3339, 0.0131], ["Si", 0.1653, 0.6658, 0.0529], ["Si", 0.3321, 0.0003, 0.0526], ["Si", 0.1662, 0.1683, 0.0522], ["Si", 0.3331, 0.5001, 0.0535], ["Si", 0.5011, 0.8347, 0.0539], ["Si", 0.4996, 0.3341, 0.0528], ["Si", 0.6674, 0.6674, 0.0533], ["Si", 0.8343, 0.0012, 0.053], ["Si", 0.6673, 0.168, 0.0528], ["Si", 0.8318, 0.4997, 0.0529], ["Si", 0.0002, 0.8335, 0.0524], ["Si", 0.9993, 0.3331, 0.0527], ["C", 0.1667, 0.5, 0.0661], ["C", 0.3333, 0.8333, 0.0661], ["C", 0.1667, 1.0, 0.0661], ["C", 0.3333, 0.3333, 0.0661], ["C", 0.5, 0.6667, 0.0661], ["C", 0.5, 0.1667, 0.0661], ["C", 0.6667, 0.5, 0.0661], ["C", 0.8333, 0.8333, 0.0661], ["C", 0.6667, 1.0, 0.0661], ["C", 0.8333, 0.3333, 0.0661], ["C", 0.0, 0.6667, 0.0661], ["C", 0.0, 0.1667, 0.0661], ["Si", 0.1667, 0.5, 0.1059], ["Si", 0.3333, 0.8333, 0.1059], ["Si", 0.1667, 1.0, 0.1059], ["Si", 0.3333, 0.3333, 0.1059], ["Si", 0.5, 0.6667, 0.1059], ["Si", 0.5, 0.1667, 0.1059], ["Si", 0.6667, 0.5, 0.1059], ["Si", 0.8333, 0.8333, 0.1059], ["Si", 0.6667, 1.0, 0.1059], ["Si", 0.8333, 0.3333, 0.1059], ["Si", 0.0, 0.6667, 0.1059], ["Si", 0.0, 0.1667, 0.1059], ["C", 0.1667, 0.6667, 0.1192], ["C", 0.3333, 0.0, 0.1192], ["C", 0.1667, 0.1667, 0.1192], ["C", 0.3333, 0.5, 0.1192], ["C", 0.5, 0.8333, 0.1192], ["C", 0.5, 0.3333, 0.1192], ["C", 0.6667, 0.6667, 0.1192], ["C", 0.8333, 0.0, 0.1192], ["C", 0.6667, 0.1667, 0.1192], ["C", 0.8333, 0.5, 0.1192], ["C", 0.0, 0.8333, 0.1192], ["C", 0.0, 0.3333, 0.1192], ["Si", 0.1667, 0.6667, 0.1589], ["Si", 0.3333, 0.0, 0.1589], ["Si", 0.1667, 0.1667, 0.1589], ["Si", 0.3333, 0.5, 0.1589], ["Si", 0.5, 0.8333, 0.1589], ["Si", 0.5, 0.3333, 0.1589], ["Si", 0.6667, 0.6667, 0.1589], ["Si", 0.8333, 0.0, 0.1589], ["Si", 0.6667, 0.1667, 0.1589], ["Si", 0.8333, 0.5, 0.1589], ["Si", 0.0, 0.8333, 0.1589], ["Si", 0.0, 0.3333, 0.1589], ["C", 1.0, 0.5, 0.172], ["C", 0.1667, 0.8333, 0.172], ["C", 0.0, 0.0, 0.172], ["C", 0.1667, 0.3333, 0.172], ["C", 0.3333, 0.6667, 0.172], ["C", 0.3333, 0.1667, 0.172], ["C", 0.5, 0.5, 0.172], ["C", 0.6667, 0.8333, 0.172], ["C", 0.5, 1.0, 0.172], ["C", 0.6667, 0.3333, 0.172], ["C", 0.8333, 0.6667, 0.172], ["C", 0.8333, 0.1667, 0.172], ["Si", 1.0, 0.5, 0.2118], ["Si", 0.1667, 0.8333, 0.2118], ["Si", 0.0, 0.0, 0.2118], ["Si", 0.1667, 0.3333, 0.2118], ["Si", 0.3333, 0.6667, 0.2118], ["Si", 0.3333, 0.1667, 0.2118], ["Si", 0.5, 0.5, 0.2118], ["Si", 0.6667, 0.8333, 0.2118], ["Si", 0.5, 1.0, 0.2118], ["Si", 0.6667, 0.3333, 0.2118], ["Si", 0.8333, 0.6667, 0.2118], ["Si", 0.8333, 0.1667, 0.2118], ["C", 0.1667, 0.6667, 0.2251], ["C", 0.3333, 0.0, 0.2251], ["C", 0.1667, 0.1667, 0.2251], ["C", 0.3333, 0.5, 0.2251], ["C", 0.5, 0.8333, 0.2251], ["C", 0.5, 0.3333, 0.2251], ["C", 0.6667, 0.6667, 0.2251], ["C", 0.8333, 0.0, 0.2251], ["C", 0.6667, 0.1667, 0.2251], ["C", 0.8333, 0.5, 0.2251], ["C", 0.0, 0.8333, 0.2251], ["C", 0.0, 0.3333, 0.2251], ["H", 0.1667, 0.6667, 0.2476], ["H", 0.3333, 0.0, 0.2476], ["H", 0.1667, 0.1667, 0.2476], ["H", 0.3333, 0.5, 0.2476], ["H", 0.5, 0.8333, 0.2476], ["H", 0.5, 0.3333, 0.2476], ["H", 0.6667, 0.6667, 0.2476], ["H", 0.8333, 0.0, 0.2476], ["H", 0.6667, 0.1667, 0.2476], ["H", 0.8333, 0.5, 0.2476], ["H", 0.0, 0.8333, 0.2476], ["H", 0.0, 0.3333, 0.2476], ["O", 0.3364, 0.3749, 0.9068], ["O", 0.5262, 0.8452, 0.8583], ["O", 0.0194, 0.5203, 0.6094], ["O", 0.3357, 0.1813, 0.964], ["O", 0.2021, 0.7717, 0.6992], ["O", 0.269, 0.0378, 0.9009], ["O", 0.6427, 0.3302, 0.9645], ["O", 0.2988, 0.9652, 0.7539], ["Lu", 0.4061, 0.5832, 0.8873], ["Lu", 0.7609, 0.2288, 0.8604], ["O", 0.5042, 0.8691, 0.691], ["Lu", 0.4825, 0.1853, 0.7602], ["Lu", 0.7488, 0.8996, 0.8745], ["O", 0.9333, 0.9435, 0.9036], ["O", 0.3112, 0.166, 0.6109], ["Lu", 0.8132, 0.2483, 0.7389], ["Lu", 0.0709, 0.9441, 0.8699], ["O", 0.5046, 0.5, 0.8577], ["Lu", 0.7043, 0.2119, 0.9361], ["O", 0.3268, 0.2576, 0.7587], ["O", 0.9934, 0.9957, 0.9643], ["Ba", 0.0404, 0.0611, 0.6348], ["O", 0.8372, 0.2323, 0.6708], ["O", 0.8904, 0.1033, 0.8541], ["Lu", 0.3321, 0.6523, 0.6941], ["Ba", 0.6704, 0.9788, 0.6485], ["O", 0.9842, 0.4469, 0.7204], ["Ba", 0.1577, 0.499, 0.7664], ["O", 0.2418, 0.5401, 0.858], ["Ba", 0.4718, 0.1945, 0.648], ["Lu", 0.3217, 0.0025, 0.9425], ["O", 0.9628, 0.3911, 0.8382], ["Ba", 0.4668, 0.4269, 0.715], ["O", 0.1919, 0.2558, 0.6721], ["O", 0.9748, 0.6088, 0.7986], ["Lu", 0.5157, 0.8329, 0.9397], ["O", 0.1721, 0.8114, 0.9636], ["Lu", 0.1344, 0.8343, 0.7821], ["Lu", 0.4861, 0.3781, 0.9397], ["O", 0.2137, 0.3664, 0.8085], ["Lu", 0.0324, 0.3031, 0.691], ["O", 0.3355, 0.65, 0.6125], ["O", 0.8266, 0.1637, 0.9644], ["Ba", 0.8459, 0.0211, 0.796], ["O", 0.4904, 0.1015, 0.8607], ["Lu", 0.3748, 0.8965, 0.8823], ["Lu", 0.7906, 0.6206, 0.7622], ["Ba", 0.1945, 0.7416, 0.6426], ["O", 0.0006, 0.7602, 0.746], ["O", 0.1212, 0.8588, 0.6083], ["Lu", 0.4075, 0.2472, 0.8754], ["O", 0.4854, 0.0026, 0.6133], ["O", 0.1728, 0.3906, 0.965], ["O", 0.0747, 0.9879, 0.7945], ["O", 0.9012, 0.5672, 0.6635], ["O", 0.1582, 0.8044, 0.8621], ["O", 0.6904, 0.1333, 0.8168], ["Lu", 0.9677, 0.627, 0.7062], ["O", 0.8324, 0.7749, 0.8571], ["O", 0.6779, 0.8472, 0.9673], ["O", 0.6934, 0.7357, 0.7774], ["O", 0.8415, 0.2531, 0.9025], ["Lu", 0.2521, 0.1916, 0.8009], ["Lu", 0.7104, 0.5457, 0.8689], ["O", 0.6214, 0.7517, 0.9103], ["Lu", 0.1666, 0.5883, 0.947], ["O", 0.3526, 0.5763, 0.7315], ["O", 0.357, 0.6902, 0.9689], ["O", 0.1592, 0.5007, 0.6661], ["Lu", 0.4725, 0.9999, 0.8216], ["Ba", 0.4729, 0.6285, 0.8129], ["Lu", 0.3046, 0.4583, 0.6404], ["O", 0.8289, 0.6657, 0.9651], ["O", 0.6053, 0.3781, 0.9029], ["Ba", 0.1337, 0.0515, 0.7224], ["O", 0.9347, 0.1457, 0.7259], ["Ba", 0.717, 0.8628, 0.7189], ["O", 0.4947, 0.494, 0.6127], ["Lu", 0.1071, 0.3124, 0.8471], ["O", 0.7472, 0.6037, 0.7185], ["O", 0.7163, 0.8363, 0.6106], ["Lu", 0.8234, 0.8197, 0.9407], ["Lu", 0.4047, 0.9576, 0.7165], ["O", 0.3186, 0.7068, 0.9127], ["O", 0.4637, 0.5792, 0.6725], ["O", 0.205, 0.1626, 0.8515], ["Lu", 0.8101, 0.3716, 0.8035], ["O", 0.5008, 0.003, 0.9669], ["O", 0.4173, 0.1504, 0.7043], ["Lu", 0.1185, 0.6277, 0.836], ["O", 0.6975, 0.381, 0.7652], ["O", 0.8588, 0.9053, 0.6736], ["Ba", 0.0468, 0.2014, 0.9266], ["O", 0.516, 0.0128, 0.917], ["O", 0.5982, 0.0744, 0.7429], ["Ba", 0.7188, 0.6551, 0.6505], ["O", 0.9093, 0.2838, 0.7772], ["O", 0.7214, 0.4002, 0.8437], ["O", 0.1526, 0.3173, 0.6097], ["O", 0.8424, 0.1804, 0.6115], ["O", 0.5069, 0.5318, 0.9668], ["O", 0.6867, 0.3495, 0.613], ["Lu", 0.8735, 0.3859, 0.6393], ["O", 0.9686, 0.4865, 0.9661], ["O", 0.2905, 0.7744, 0.8073], ["O", 0.4226, 0.1449, 0.803]]}, "structure_after_r2scan": {"lattice_angstrom": [[9.228, 5.328, 0.0], [-9.228, 5.328, 0.0], [0.0, 0.0, 47.544]], "sites_fractional": [["Si", 0.0104, 0.5062, 0.5766], ["Si", 0.1633, 0.8384, 0.577], ["Si", 0.9993, 0.0016, 0.5666], ["Si", 0.1643, 0.3334, 0.5766], ["Si", 0.3395, 0.6649, 0.5789], ["Si", 0.3326, 0.1643, 0.5769], ["Si", 0.4986, 0.493, 0.5776], ["Si", 0.6742, 0.8326, 0.5781], ["Si", 0.4991, 0.9988, 0.5798], ["Si", 0.6731, 0.3338, 0.5793], ["Si", 0.832, 0.6647, 0.5679], ["Si", 0.8361, 0.1716, 0.5783], ["C", 0.1736, 0.6736, 0.5641], ["C", 0.3336, 0.9992, 0.5637], ["C", 0.1675, 0.1673, 0.5622], ["C", 0.3345, 0.4976, 0.5635], ["C", 0.5055, 0.834, 0.5654], ["C", 0.5038, 0.3308, 0.5642], ["C", 0.6643, 0.6631, 0.563], ["C", 0.8333, 0.003, 0.563], ["C", 0.6673, 0.1662, 0.5648], ["C", 0.8377, 0.5005, 0.5636], ["C", 0.9972, 0.8329, 0.5607], ["C", 0.0004, 0.3354, 0.563], ["Si", 0.1696, 0.6684, 0.5243], ["Si", 0.3347, 0.9995, 0.5243], ["Si", 0.1676, 0.1679, 0.5224], ["Si", 0.3331, 0.4997, 0.5241], ["Si", 0.5007, 0.8336, 0.525], ["Si", 0.5008, 0.3319, 0.5244], ["Si", 0.6646, 0.6654, 0.5228], ["Si", 0.832, 0.0013, 0.5228], ["Si", 0.6659, 0.1665, 0.5248], ["Si", 0.8333, 0.4986, 0.523], ["Si", 0.0002, 0.8329, 0.5211], ["Si", 0.0002, 0.3341, 0.5238], ["C", 0.1667, 0.5, 0.5103], ["C", 0.3333, 0.8333, 0.5103], ["C", 0.1667, 1.0, 0.5103], ["C", 0.3333, 0.3333, 0.5103], ["C", 0.5, 0.6667, 0.5103], ["C", 0.5, 0.1667, 0.5103], ["C", 0.6667, 0.5, 0.5103], ["C", 0.8333, 0.8333, 0.5103], ["C", 0.6667, 1.0, 0.5103], ["C", 0.8333, 0.3333, 0.5103], ["C", 0.0, 0.6667, 0.5103], ["C", 0.0, 0.1667, 0.5103], ["Si", 0.1667, 0.5, 0.4705], ["Si", 0.3333, 0.8333, 0.4705], ["Si", 0.1667, 1.0, 0.4705], ["Si", 0.3333, 0.3333, 0.4705], ["Si", 0.5, 0.6667, 0.4705], ["Si", 0.5, 0.1667, 0.4705], ["Si", 0.6667, 0.5, 0.4705], ["Si", 0.8333, 0.8333, 0.4705], ["Si", 0.6667, 1.0, 0.4705], ["Si", 0.8333, 0.3333, 0.4705], ["Si", 0.0, 0.6667, 0.4705], ["Si", 0.0, 0.1667, 0.4705], ["C", 0.1667, 0.6667, 0.4572], ["C", 0.3333, 0.0, 0.4572], ["C", 0.1667, 0.1667, 0.4572], ["C", 0.3333, 0.5, 0.4572], ["C", 0.5, 0.8333, 0.4572], ["C", 0.5, 0.3333, 0.4572], ["C", 0.6667, 0.6667, 0.4572], ["C", 0.8333, 0.0, 0.4572], ["C", 0.6667, 0.1667, 0.4572], ["C", 0.8333, 0.5, 0.4572], ["C", 0.0, 0.8333, 0.4572], ["C", 0.0, 0.3333, 0.4572], ["Si", 0.1667, 0.6667, 0.4175], ["Si", 0.3333, 0.0, 0.4175], ["Si", 0.1667, 0.1667, 0.4175], ["Si", 0.3333, 0.5, 0.4175], ["Si", 0.5, 0.8333, 0.4175], ["Si", 0.5, 0.3333, 0.4175], ["Si", 0.6667, 0.6667, 0.4175], ["Si", 0.8333, 0.0, 0.4175], ["Si", 0.6667, 0.1667, 0.4175], ["Si", 0.8333, 0.5, 0.4175], ["Si", 0.0, 0.8333, 0.4175], ["Si", 0.0, 0.3333, 0.4175], ["C", 1.0, 0.5, 0.4044], ["C", 0.1667, 0.8333, 0.4044], ["C", 0.0, 0.0, 0.4044], ["C", 0.1667, 0.3333, 0.4044], ["C", 0.3333, 0.6667, 0.4044], ["C", 0.3333, 0.1667, 0.4044], ["C", 0.5, 0.5, 0.4044], ["C", 0.6667, 0.8333, 0.4044], ["C", 0.5, 1.0, 0.4044], ["C", 0.6667, 0.3333, 0.4044], ["C", 0.8333, 0.6667, 0.4044], ["C", 0.8333, 0.1667, 0.4044], ["Si", 1.0, 0.5, 0.3646], ["Si", 0.1667, 0.8333, 0.3646], ["Si", 0.0, 0.0, 0.3646], ["Si", 0.1667, 0.3333, 0.3646], ["Si", 0.3333, 0.6667, 0.3646], ["Si", 0.3333, 0.1667, 0.3646], ["Si", 0.5, 0.5, 0.3646], ["Si", 0.6667, 0.8333, 0.3646], ["Si", 0.5, 1.0, 0.3646], ["Si", 0.6667, 0.3333, 0.3646], ["Si", 0.8333, 0.6667, 0.3646], ["Si", 0.8333, 0.1667, 0.3646], ["C", 0.1667, 0.6667, 0.3513], ["C", 0.3333, 0.0, 0.3513], ["C", 0.1667, 0.1667, 0.3513], ["C", 0.3333, 0.5, 0.3513], ["C", 0.5, 0.8333, 0.3513], ["C", 0.5, 0.3333, 0.3513], ["C", 0.6667, 0.6667, 0.3513], ["C", 0.8333, 0.0, 0.3513], ["C", 0.6667, 0.1667, 0.3513], ["C", 0.8333, 0.5, 0.3513], ["C", 0.0, 0.8333, 0.3513], ["C", 0.0, 0.3333, 0.3513], ["H", 0.1667, 0.6667, 0.3288], ["H", 0.3333, 0.0, 0.3288], ["H", 0.1667, 0.1667, 0.3288], ["H", 0.3333, 0.5, 0.3288], ["H", 0.5, 0.8333, 0.3288], ["H", 0.5, 0.3333, 0.3288], ["H", 0.6667, 0.6667, 0.3288], ["H", 0.8333, 0.0, 0.3288], ["H", 0.6667, 0.1667, 0.3288], ["H", 0.8333, 0.5, 0.3288], ["H", 0.0, 0.8333, 0.3288], ["H", 0.0, 0.3333, 0.3288], ["Si", 0.9965, 0.499, 0.9999], ["Si", 0.1636, 0.8297, 0.9996], ["Si", 0.9987, 0.9983, 0.9992], ["Si", 0.1674, 0.3383, 0.9996], ["Si", 0.3334, 0.6689, 0.0029], ["Si", 0.3334, 0.1695, 0.9998], ["Si", 0.5012, 0.5087, 0.0004], ["Si", 0.6718, 0.8362, 0.002], ["Si", 0.5025, 0.0008, 0.0016], ["Si", 0.6645, 0.3324, 0.9993], ["Si", 0.832, 0.6623, 0.9998], ["Si", 0.8343, 0.1675, 0.9988], ["C", 0.1644, 0.6661, 0.0138], ["C", 0.3326, 0.0009, 0.0125], ["C", 0.1662, 0.1682, 0.0118], ["C", 0.333, 0.5017, 0.0141], ["C", 0.5025, 0.8347, 0.0142], ["C", 0.4993, 0.3366, 0.0124], ["C", 0.6691, 0.6687, 0.014], ["C", 0.8363, 0.0035, 0.0135], ["C", 0.6681, 0.1682, 0.0131], ["C", 0.8306, 0.4971, 0.0132], ["C", 0.9991, 0.8321, 0.0128], ["C", 0.9994, 0.3336, 0.0129], ["Si", 0.1655, 0.6662, 0.0532], ["Si", 0.3328, 0.0001, 0.0527], ["Si", 0.1663, 0.1668, 0.0524], ["Si", 0.333, 0.4998, 0.0533], ["Si", 0.5007, 0.8336, 0.0536], ["Si", 0.4999, 0.334, 0.0526], ["Si", 0.6673, 0.6668, 0.0532], ["Si", 0.8343, 0.001, 0.0529], ["Si", 0.6675, 0.1674, 0.0528], ["Si", 0.8327, 0.4991, 0.0528], ["Si", 0.9996, 0.8329, 0.0526], ["Si", 0.9996, 0.3331, 0.0526], ["C", 0.1667, 0.5, 0.0661], ["C", 0.3333, 0.8333, 0.0661], ["C", 0.1667, 1.0, 0.0661], ["C", 0.3333, 0.3333, 0.0661], ["C", 0.5, 0.6667, 0.0661], ["C", 0.5, 0.1667, 0.0661], ["C", 0.6667, 0.5, 0.0661], ["C", 0.8333, 0.8333, 0.0661], ["C", 0.6667, 1.0, 0.0661], ["C", 0.8333, 0.3333, 0.0661], ["C", 0.0, 0.6667, 0.0661], ["C", 0.0, 0.1667, 0.0661], ["Si", 0.1667, 0.5, 0.1059], ["Si", 0.3333, 0.8333, 0.1059], ["Si", 0.1667, 1.0, 0.1059], ["Si", 0.3333, 0.3333, 0.1059], ["Si", 0.5, 0.6667, 0.1059], ["Si", 0.5, 0.1667, 0.1059], ["Si", 0.6667, 0.5, 0.1059], ["Si", 0.8333, 0.8333, 0.1059], ["Si", 0.6667, 1.0, 0.1059], ["Si", 0.8333, 0.3333, 0.1059], ["Si", 0.0, 0.6667, 0.1059], ["Si", 0.0, 0.1667, 0.1059], ["C", 0.1667, 0.6667, 0.1192], ["C", 0.3333, 0.0, 0.1192], ["C", 0.1667, 0.1667, 0.1192], ["C", 0.3333, 0.5, 0.1192], ["C", 0.5, 0.8333, 0.1192], ["C", 0.5, 0.3333, 0.1192], ["C", 0.6667, 0.6667, 0.1192], ["C", 0.8333, 0.0, 0.1192], ["C", 0.6667, 0.1667, 0.1192], ["C", 0.8333, 0.5, 0.1192], ["C", 0.0, 0.8333, 0.1192], ["C", 0.0, 0.3333, 0.1192], ["Si", 0.1667, 0.6667, 0.1589], ["Si", 0.3333, 0.0, 0.1589], ["Si", 0.1667, 0.1667, 0.1589], ["Si", 0.3333, 0.5, 0.1589], ["Si", 0.5, 0.8333, 0.1589], ["Si", 0.5, 0.3333, 0.1589], ["Si", 0.6667, 0.6667, 0.1589], ["Si", 0.8333, 0.0, 0.1589], ["Si", 0.6667, 0.1667, 0.1589], ["Si", 0.8333, 0.5, 0.1589], ["Si", 0.0, 0.8333, 0.1589], ["Si", 0.0, 0.3333, 0.1589], ["C", 1.0, 0.5, 0.172], ["C", 0.1667, 0.8333, 0.172], ["C", 0.0, 0.0, 0.172], ["C", 0.1667, 0.3333, 0.172], ["C", 0.3333, 0.6667, 0.172], ["C", 0.3333, 0.1667, 0.172], ["C", 0.5, 0.5, 0.172], ["C", 0.6667, 0.8333, 0.172], ["C", 0.5, 1.0, 0.172], ["C", 0.6667, 0.3333, 0.172], ["C", 0.8333, 0.6667, 0.172], ["C", 0.8333, 0.1667, 0.172], ["Si", 1.0, 0.5, 0.2118], ["Si", 0.1667, 0.8333, 0.2118], ["Si", 0.0, 0.0, 0.2118], ["Si", 0.1667, 0.3333, 0.2118], ["Si", 0.3333, 0.6667, 0.2118], ["Si", 0.3333, 0.1667, 0.2118], ["Si", 0.5, 0.5, 0.2118], ["Si", 0.6667, 0.8333, 0.2118], ["Si", 0.5, 1.0, 0.2118], ["Si", 0.6667, 0.3333, 0.2118], ["Si", 0.8333, 0.6667, 0.2118], ["Si", 0.8333, 0.1667, 0.2118], ["C", 0.1667, 0.6667, 0.2251], ["C", 0.3333, 0.0, 0.2251], ["C", 0.1667, 0.1667, 0.2251], ["C", 0.3333, 0.5, 0.2251], ["C", 0.5, 0.8333, 0.2251], ["C", 0.5, 0.3333, 0.2251], ["C", 0.6667, 0.6667, 0.2251], ["C", 0.8333, 0.0, 0.2251], ["C", 0.6667, 0.1667, 0.2251], ["C", 0.8333, 0.5, 0.2251], ["C", 0.0, 0.8333, 0.2251], ["C", 0.0, 0.3333, 0.2251], ["H", 0.1667, 0.6667, 0.2476], ["H", 0.3333, 0.0, 0.2476], ["H", 0.1667, 0.1667, 0.2476], ["H", 0.3333, 0.5, 0.2476], ["H", 0.5, 0.8333, 0.2476], ["H", 0.5, 0.3333, 0.2476], ["H", 0.6667, 0.6667, 0.2476], ["H", 0.8333, 0.0, 0.2476], ["H", 0.6667, 0.1667, 0.2476], ["H", 0.8333, 0.5, 0.2476], ["H", 0.0, 0.8333, 0.2476], ["H", 0.0, 0.3333, 0.2476], ["O", 0.3425, 0.3505, 0.9074], ["O", 0.5306, 0.8047, 0.8582], ["O", 0.0212, 0.5166, 0.6101], ["O", 0.3386, 0.1723, 0.964], ["O", 0.2258, 0.7479, 0.6996], ["O", 0.2755, 0.0029, 0.8996], ["O", 0.6492, 0.3218, 0.9646], ["O", 0.3357, 0.9357, 0.7541], ["Lu", 0.4188, 0.5543, 0.8861], ["Lu", 0.7662, 0.1899, 0.8599], ["O", 0.5398, 0.8491, 0.698], ["Lu", 0.5119, 0.1553, 0.77], ["Lu", 0.757, 0.8586, 0.8738], ["O", 0.9437, 0.9183, 0.9033], ["O", 0.3086, 0.1618, 0.61], ["Lu", 0.8383, 0.218, 0.7294], ["Lu", 0.0818, 0.9075, 0.8704], ["O", 0.5197, 0.4607, 0.8588], ["Lu", 0.6986, 0.1944, 0.9347], ["O", 0.3568, 0.2194, 0.7619], ["O", 0.9902, 0.9886, 0.9648], ["Ba", 0.0514, 0.0586, 0.635], ["O", 0.8823, 0.2223, 0.6751], ["O", 0.8866, 0.0646, 0.8531], ["Lu", 0.3575, 0.6338, 0.6946], ["Ba", 0.6776, 0.9672, 0.6499], ["O", 0.003, 0.4318, 0.7213], ["Ba", 0.16, 0.4637, 0.7659], ["O", 0.2507, 0.4958, 0.857], ["Ba", 0.4755, 0.2021, 0.646], ["Lu", 0.3281, 0.9909, 0.9433], ["O", 0.97, 0.3542, 0.8377], ["Ba", 0.4842, 0.3825, 0.7142], ["O", 0.2309, 0.2579, 0.6682], ["O", 0.9961, 0.5843, 0.799], ["Lu", 0.512, 0.8043, 0.9405], ["O", 0.1677, 0.8266, 0.965], ["Lu", 0.1681, 0.815, 0.7826], ["Lu", 0.4917, 0.3666, 0.9411], ["O", 0.2018, 0.3143, 0.8072], ["Lu", 0.0983, 0.3099, 0.6935], ["O", 0.3439, 0.65, 0.6126], ["O", 0.832, 0.167, 0.9643], ["Ba", 0.8572, 0.0059, 0.7912], ["O", 0.508, 0.0655, 0.8615], ["Lu", 0.3796, 0.8619, 0.8838], ["Lu", 0.8112, 0.6075, 0.7657], ["Ba", 0.2011, 0.7357, 0.6434], ["O", 0.0262, 0.7413, 0.747], ["O", 0.1185, 0.8499, 0.6089], ["Lu", 0.4202, 0.2086, 0.8752], ["O", 0.491, 0.999, 0.6139], ["O", 0.1743, 0.3577, 0.9651], ["O", 0.0755, 0.9525, 0.7907], ["O", 0.9119, 0.5442, 0.6652], ["O", 0.1705, 0.768, 0.8613], ["O", 0.6815, 0.1024, 0.8115], ["Lu", 0.9868, 0.6079, 0.7076], ["O", 0.8452, 0.7324, 0.8595], ["O", 0.682, 0.8408, 0.9673], ["O", 0.7049, 0.7213, 0.7776], ["O", 0.8459, 0.2292, 0.9021], ["Lu", 0.2507, 0.1445, 0.8018], ["Lu", 0.7227, 0.5059, 0.8719], ["O", 0.6298, 0.7277, 0.911], ["Lu", 0.1706, 0.5283, 0.9436], ["O", 0.3026, 0.4715, 0.7238], ["O", 0.3362, 0.6758, 0.9682], ["O", 0.184, 0.4973, 0.6654], ["Lu", 0.481, 0.9389, 0.8239], ["Ba", 0.4861, 0.5712, 0.8106], ["Lu", 0.3258, 0.4558, 0.6388], ["O", 0.8259, 0.6519, 0.9657], ["O", 0.6064, 0.3321, 0.9056], ["Ba", 0.1553, 0.0212, 0.7255], ["O", 0.9718, 0.1212, 0.7256], ["Ba", 0.7543, 0.8257, 0.7158], ["O", 0.5064, 0.4903, 0.6114], ["Lu", 0.1108, 0.2718, 0.8467], ["O", 0.7636, 0.5728, 0.7222], ["O", 0.7166, 0.8327, 0.6105], ["Lu", 0.8269, 0.8069, 0.9415], ["Lu", 0.4254, 0.95, 0.7143], ["O", 0.3269, 0.6695, 0.9113], ["O", 0.4938, 0.5694, 0.6718], ["O", 0.2117, 0.1255, 0.8519], ["Lu", 0.8241, 0.3508, 0.8033], ["O", 0.5047, 0.995, 0.967], ["O", 0.3874, 0.0999, 0.6943], ["Lu", 0.1344, 0.5911, 0.8353], ["O", 0.6759, 0.3842, 0.779], ["O", 0.871, 0.876, 0.6701], ["Ba", 0.0486, 0.173, 0.9254], ["O", 0.5203, 0.982, 0.9173], ["O", 0.6164, 0.1192, 0.7356], ["Ba", 0.7409, 0.637, 0.6448], ["O", 0.9006, 0.2611, 0.7721], ["O", 0.7304, 0.363, 0.8459], ["O", 0.1552, 0.3189, 0.6101], ["O", 0.844, 0.1715, 0.6123], ["O", 0.5028, 0.5263, 0.9663], ["O", 0.7029, 0.35, 0.6133], ["Lu", 0.8986, 0.368, 0.6413], ["O", 0.9981, 0.502, 0.9656], ["O", 0.3082, 0.7219, 0.8065], ["O", 0.378, 0.0441, 0.807]]}, "definitions": "The barrier for holes is the channel's valence edge less the insulator's, and that for electrons is the insulator's conduction edge less the channel's. By our own rule, the glass's valence edge passes over one filled level for every 20 anions, which in oxides usually puts it 0.2 to 0.7 eV under the highest, and with nitrogen can put it further. Its conduction edge passes over up to as many empty levels that are spread over fewer than ten atoms.", "run_times": ["r²SCAN and HSE06 on the channel's crystal (8 atoms): 8 s on 16 vCPUs (Intel Xeon).", "melt, quench and vibrations of the glass with PET-MAD, 6 runs (94 atoms): 1,354 to 1,436 s each on 4 vCPUs (AMD EPYC).", "r²SCAN relaxation of the glass in the DFT code, 6 runs (94 atoms): 343 to 1,235 s each on 16 vCPUs (AMD EPYC, Intel Xeon).", "levels of the glass in the DFT code, once with HSE06 and twice with dielectric-dependent PBE0, 6 runs (94 atoms): 731 to 1,010 s each on 16 vCPUs (Intel Xeon).", "melt and quench of the insulator on the channel with PET-MAD, 10 runs (274 atoms): 994 to 2,173 s each on 16 vCPUs (AMD EPYC).", "r²SCAN relaxation of the stack in the DFT code, 10 runs (370 atoms): 342 to 530 s each on 16 vCPUs (AMD EPYC, Intel Xeon)."]}